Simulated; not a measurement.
{"formula": "La3Si2", "space_group": "P4/mbm", "property": "a calculation that gave no result", "of": {"calculation": "magnetocrystalline anisotropy", "settings": {"functional": "r2SCAN", "self-consistent": false}}, "method": {"name": "magnetocrystalline anisotropy, for the crystal as relaxed in r²SCAN", "program": "dft"}, "caution": "The crystal's structure or ground state is in some doubt; see the notes after the results.", "structure": {"cell": {"a": 7.954, "c": 4.47}, "sites": [["La", "2a", 0, 0, 0], ["La", "4h", 0.1763, 0.6763, 0.5], ["Si", "4g", 0.3914, 0.8914, 0]], "relaxed_in": "r²SCAN", "starting_structure": "a calculated one from the Materials Project"}, "ground_state": {"method": "r²SCAN", "program": "dft", "energy_above_hull_meV_per_atom": 12, "magnetic_order": "ferromagnetic", "kind_of_order_is_decided_in_this_method": false}, "notes_on_the_results": {"notes": ["The anisotropy is not settled, since the spins' response to spin–orbit coupling could not be solved.", "The remaining notes are on the crystal's structure and ground state.", "The magnetic order is undecided, since the lowest states are too close to rank with confidence. DFT often gives a metal weak moments that the real one lacks, so this one's may not be real."]}, "run_times": {"this_calculation": ["r²SCAN single point with force-theorem magnetic anisotropy, stopped by an error (10 atoms, 225 k-points, spin-polarised): 26 s on 16 vCPUs (AMD EPYC)."]}}